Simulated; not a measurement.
{"formula": "LaIrCu4", "space_group": "Cmmm", "property": "optical response and colour of a metal", "method": {"name": "r²SCAN", "program": "dft", "known_error": "In our tests on 21 metals, its reflectance near 633 nm missed the measured one by 4 percentage points in the median, but by 19 to 28 in copper, TiN and AuAl₂, and in an earlier test by 38 in VN."}, "notes": ["The spectrum is that of independent particles, without local fields or spin–orbit coupling. The free electrons' damping isn't calculated, but taken as 0.1 eV. The transitions between bands are smeared by 0.1 eV, and their lifetimes, which would smooth peaks and dips, are left out.", "A reflectance is a flat surface's at normal incidence, and the colour is that of its mirror reflection in daylight. They and ε are means over polarisations. The film is free-standing and has that mean ε, and the sunlight is AM1.5G. The sphere is far smaller than the wavelength, and a value for a range is a mean over photon energy.", "r²SCAN puts the filled d bands of Cu too high, so any transitions from them begin too low, in a true metal by some tenths of an eV. r²SCAN misplaces the f levels of La, so the transitions from or to them are unreliable.", "The lowest plasmon is taken as the first energy at which ε₁ rises through zero with an ε₂ under 2, or under 5 if that zero is sharp."], "structure": {"cell": {"a": 4.961, "b": 9.375, "c": 4.034}, "sites": [["La", "2a", 0, 0, 0], ["Ir", "2c", 0.5, 0, 0.5], ["Cu", "4f", 0.25, 0.25, 0.5], ["Cu", "4i", 0, 0.3258, 0]], "relaxed_in": "r²SCAN", "starting_structure": "a guess, made by putting other elements into another crystal's structure, and relaxing or resizing it with learned potentials"}, "values": {"unscreened_plasma_energy_of_free_electrons_eV": 4.27, "least_unscreened_plasma_energy_over_polarisations_eV": 3.06, "polarisation_of_plasmon_and_onset": "along c", "lowest_plasmon_eV": null, "interband_onset_eV": null, "reflectance_percent": {"450 nm": 58, "550 nm": 66, "633 nm": 65, "650 nm": 65}, "permittivity_at_633_nm": {"ε1": -6.3, "ε2": 32}, "interband_ε2": {"0.5 eV": 53, "0.75 eV": 62, "1 eV": 26, "1.25 eV": 22, "1.5 eV": 31, "2 eV": 30, "3 eV": 12, "5 eV": 6.1}, "plasmonic_quality_−ε1/ε2_at_633_nm": 0.2, "colour_CIELAB": {"L*": 85, "a*": -2, "b*": 6, "C*": 6}, "sunlight_absorbed_by_an_opaque_piece_percent": 37, "daylight_through_a_10_nm_film_percent": 18, "width_of_hyperbolic_range_eV": 0.0, "absorption_of_a_small_sphere_in_water_um2_per_um3": {"400 to 700 nm": 15, "700 to 1350 nm": 4.0}, "mean_interband_ε2_from_800_to_2500_nm": 38}, "ground_state": {"method": "r²SCAN", "program": "dft", "energy_above_hull_meV_per_atom": 0, "magnetic_order": "none"}, "notes_on_the_results": {"notes": ["The DFT code found the electrons' ground state again for the spectrum, with its own PAW datasets, at the structure that an earlier build had relaxed. The spectrum's ε₁ includes, at each photon energy, the part from the empty bands above those that are summed, and from the atoms' cores where their datasets allow that.", "The free electrons' plasma energy is 4.27 eV (4.0 along a, 3.1 along b and 5.4 along c). The plasmon is given for light polarised along c, where the crystal conducts best. That polarisation's ε₁ first rises through zero at 7.73 eV, but with an ε₂ of 2.9 that is too damped to count as a plasmon. With such a loss a zero counts only if its width is under a fifth of its energy, and this one's width is more than that energy. That polarisation has no plasmon up to 24 eV.", "Up to 8 eV, the mean ε₂ of the transitions between bands has local peaks of 68 at 0.6 eV and 34 at 1.8 eV. For light polarised along c, the ε₂ of the transitions between bands is already over 1 at 0.3 eV, the lowest energy that is looked at, so no onset is given.", "At 633 nm, by axis, ε is 2.9 + 34i along a, −8.5 + 38i along b and −13 + 23i along c. Depending on the polarisation, it reflects 61% along a, 67% along b and 68% along c, a contrast of 8 points by the unrounded values.", "The absorption of a small sphere of it in water has no strong, clear peak between 0.5 and 5 eV, but rises to 80 μm² per μm³ by 5 eV. The sphere's plasmon needs ε₁ near −3.5 and a small ε₂.", "From 0.94 eV to 2.11 eV, ε₁ is negative for one polarisation and positive for another, and that is the widest of several such stretches. But to count as hyperbolic it has to be larger in size than ε₂ in both, and no such range is 0.05 eV wide. Within that stretch it comes nearest at 1.22 eV, where ε is 9.7 + 16i along a, 18 + 27i along b and −18 + 25i along c."]}, "run_times": {"this_property": ["r²SCAN single point with independent-particle optics (6 atoms, 720 k-points, 48 empty bands, k·p interpolation between 360 of the k-points): 64 s on 16 vCPUs (Intel Xeon)."]}}